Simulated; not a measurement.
{"material": "VPd₃ on diamond(001)", "family": "contacts to diamond", "design": {"semiconductor": "diamond", "face": "(001)", "contact": "VPd3", "termination": null}, "name": "VPd₃ on diamond(001)", "semiconductor": "diamond", "semiconductor_face": "(001)", "contact": "VPd3", "contact_structure": "relaxed from COD 2311010", "contact_space_group": "I4/mmm", "spin": "none, so any magnetic order is left out", "terminating_element": null, "segregated_element": null, "method": "Periodic cells of alternating semiconductor and contact, each with two interfaces and its own orientation of the contact, which takes the strain. The learned potential PET-MAD chose each cell's endings and arrangement. Our DFT code then relaxed all but the semiconductor's middle in r²SCAN (PAW, 480 eV). A barrier joins r²SCAN's Fermi level to the bulk's HSE06 band edges through the electrostatic potential in that middle, with spin–orbit coupling in the valence edge. It and the interface energy are means of the cell's two interfaces. The interface energy is against the bulk semiconductor and the strained contact, whose strain energy is the learned potential's, at the chemical potentials given, which are in the middle of any range that is left free, and against the pure element for any added atoms. That with no reservoir has each cell at the potentials that favour it least, of those that the two crystals allow. A relaxation has settled once its forces are under 0.12 eV/Å and the next step promises under 0.03 eV, or once they are under 0.35 eV/Å and two steps have gained under 0.03 eV.", "check_against_measurements": {"summary": "This method failed its comparison with measurements on such contacts. Against published hole barriers of 38 contacts on bare or terminated diamond, it was 0.62 eV off (root mean square), and 0.31 eV too high on average. The difference between two contacts or terminations was 0.66 eV off, which ties with the 0.67 eV of predicting none. Compounds and interface energies are unchecked. That comparison came before terminated faces were made to keep their order, and a rerun of most of those cases was no better. The calculated gap is 5.30 eV, against a measured 5.47 (as quoted by Baumann and Nemanich, Journal of Applied Physics 83, 2072, 1998). So these values are this method's, and aren't known to be a real contact's.", "properties": {}}, "notes": ["every interface is clean and at 0 K; the search lets the outer 3 to 4 Å of each crystal mix, which for a reactive metal can take up most or all of the contact, as that may be only 11 Å thick", "the search is short and can miss the lowest arrangement, and the barriers have no image lowering or band bending", "the k-mesh is shifted to leave out the zone's centre, so states at a band's very edge aren't sampled; a negative barrier means that the Fermi level lies in the band, and its size is rough", "VASP supplied the band edges' small steps from the k-mesh to the true extrema, and the spin–orbit shift"], "electron_barrier_eV": 4.04, "hole_barrier_eV": 1.26, "hse06_band_gap_eV": 5.3, "interface_energy_J_per_m2": 4.09, "interface_energy_with_no_reservoir_J_per_m2": 4.26, "values_are": "means over the cells", "cells_without_a_result": 0, "barrier_standard_error_eV": 0.1, "barrier_standard_error_is": "from the 0.14 eV by which such a contact's cells usually scatter", "chemical_potentials_against_the_elements_eV": {"C": 0.0, "V": -0.49, "Pd": -0.16}, "cells": [{"contact_face": "(001)", "contact_strains_percent": [-1.7, -1.7], "area_angstrom2": 57.1, "formula": "C198Pd40V16", "electron_barrier_eV": 4.06, "hole_barrier_eV": 1.24, "interface_energy_J_per_m2": 4.16, "k_mesh": [4, 4, 1], "largest_force_eV_per_angstrom": 0.3, "relaxation_settled": true, "thickest_mixed_layer_angstrom": 0.0, "contact_atoms": 56, "contact_atoms_over_3.6_angstrom_from_the_semiconductors": 36, "structure_from_the_learned_potential": {"lattice_angstrom": [[7.553, 0.0, 0.0], [0.0, 7.553, 0.0], [-1.888, 0.621, 33.769]], "species": ["Pd", "Pd", "Pd", "Pd", "Pd", "Pd", "Pd", "Pd", "V", "V", "V", "V", "Pd", "Pd", "Pd", "Pd", "C", "C", "C", "C", "C", "C", "C", "C", "C", "C", "C", "C", "C", "C", "C", "C", "C", "C", "C", "C", "C", "C", "C", "C", "C", "C", "C", "C", "C", "C", "C", "C", "C", "C", "C", "C", "C", "C", "C", "C", "C", "C", "C", "C", "C", "C", "C", "C", "C", "C", "C", "C", "C", "C", "C", "C", "C", "C", "C", "C", "C", "C", "C", "C", "C", "C", "C", "C", "C", "C", "C", "C", "C", "C", "C", "C", "C", "C", "C", "C", "C", "C", "C", "C", "C", "C", "C", "C", "C", "C", "C", "C", "C", "C", "C", "C", "C", "C", "C", "C", "C", "C", "C", "C", "C", "C", "C", "C", "C", "C", "C", "C", "C", "C", "C", "C", "C", "C", "C", "C", "C", "C", "C", "C", "C", "C", "C", "C", "C", "C", "C", "C", "C", "C", "C", "C", "C", "C", "C", "C", "C", "C", "C", "C", "C", "C", "C", "C", "C", "C", "C", "C", "C", "C", "C", "C", "C", "C", "C", "C", "C", "C", "C", "C", "C", "C", "C", "C", "C", "C", "C", "C", "C", "C", "C", "C", "C", "C", "C", "C", "C", "C", "C", "C", "C", "C", "C", "C", "C", "C", "C", "C", "C", "C", "C", "C", "C", "C", "Pd", "Pd", "Pd", "Pd", "V", "V", "V", "V", "Pd", "Pd", "Pd", "Pd", "Pd", "Pd", "Pd", "Pd", "Pd", "Pd", "Pd", "Pd", "V", "V", "V", "V", "Pd", "Pd", "Pd", "Pd", "Pd", "Pd", "Pd", "Pd", "Pd", "Pd", "Pd", "Pd", "V", "V", "V", "V"], "cartesian_positions_angstrom": [[3.778, 1.871, -12.533], [3.778, 5.676, -12.528], [1.886, 7.551, -12.516], [5.669, 7.551, -12.516], [1.889, 3.775, -12.509], [5.666, 3.774, -12.502], [0.001, 1.887, -12.44], [0.001, 5.66, -12.435], [3.772, 3.772, -10.794], [0.003, 3.773, -10.662], [7.557, 7.55, -10.533], [3.778, 7.553, -10.52], [1.972, 1.823, -10.44], [1.975, 5.729, -10.437], [5.583, 1.821, -10.436], [5.585, 5.731, -10.437], [3.783, 1.298, -9.028], [3.778, 6.259, -9.026], [3.782, 3.775, -8.938], [6.761, 6.309, -8.768], [6.76, 1.239, -8.769], [0.796, 6.302, -8.769], [0.798, 1.241, -8.771], [6.772, 3.777, -8.756], [0.781, 3.77, -8.758], [3.778, 7.555, -8.152], [3.774, 2.525, -8.122], [3.773, 5.031, -8.128], [6.401, 5.033, -7.968], [6.405, 2.517, -7.972], [1.158, 2.521, -7.971], [1.161, -0.004, -7.972], [1.155, 5.024, -7.966], [6.395, -0.004, -7.966], [2.49, 7.557, -7.199], [5.063, 0.0, -7.194], [5.063, 2.515, -7.184], [5.059, 5.044, -7.184], [2.495, 2.511, -7.174], [2.495, 5.05, -7.176], [0.002, 2.519, -6.977], [7.556, 0.004, -6.968], [-0.0, 5.029, -6.973], [5.047, 6.298, -6.271], [2.519, 6.303, -6.271], [5.049, 3.78, -6.277], [5.029, 1.259, -6.28], [2.508, 3.78, -6.272], [2.523, 1.259, -6.272], [7.559, 3.772, -6.13], [7.55, 6.293, -6.14], [7.556, 1.262, -6.129], [3.781, 3.783, -5.385], [3.785, 6.29, -5.376], [3.776, 1.26, -5.371], [6.28, 6.3, -5.312], [1.274, 6.3, -5.319], [1.281, 3.776, -5.306], [1.283, 1.256, -5.317], [6.281, 3.776, -5.311], [6.271, 1.258, -5.321], [3.778, 5.032, -4.47], [3.776, 2.526, -4.473], [3.777, 7.55, -4.47], [6.279, 2.517, -4.437], [1.275, 2.512, -4.433], [1.276, 5.043, -4.437], [6.28, 5.038, -4.436], [1.276, 7.553, -4.434], [6.277, 7.558, -4.435], [0.0, 0.0, -3.561], [0.0, 2.518, -3.561], [0.0, 5.036, -3.561], [2.518, 0.0, -3.561], [2.518, 2.518, -3.561], [2.518, 5.036, -3.561], [5.036, 0.0, -3.561], [5.036, 2.518, -3.561], [5.036, 5.036, -3.561], [0.0, 1.259, -2.67], [0.0, 3.777, -2.67], [0.0, 6.294, -2.67], [2.518, 1.259, -2.67], [2.518, 3.777, -2.67], [2.518, 6.294, -2.67], [5.036, 1.259, -2.67], [5.036, 3.777, -2.67], [5.036, 6.294, -2.67], [1.259, 6.294, -1.78], [1.259, 1.259, -1.78], [1.259, 3.777, -1.78], [3.777, 6.294, -1.78], [3.777, 1.259, -1.78], [3.777, 3.777, -1.78], [6.294, 6.294, -1.78], [6.294, 1.259, -1.78], [6.294, 3.777, -1.78], [1.259, 7.553, -0.89], [1.259, 2.518, -0.89], [1.259, 5.036, -0.89], [3.777, 7.553, -0.89], [3.777, 2.518, -0.89], [3.777, 5.036, -0.89], [6.294, 7.553, -0.89], [6.294, 2.518, -0.89], [6.294, 5.036, -0.89], [2.518, 5.036, 0.0], [2.518, 0.0, 0.0], [2.518, 2.518, 0.0], [5.036, 5.036, 0.0], [5.036, 0.0, 0.0], [5.036, 2.518, 0.0], [7.553, 5.036, 0.0], [7.553, 0.0, 0.0], [7.553, 2.518, 0.0], [2.518, 6.294, 0.89], [2.518, 1.259, 0.89], [2.518, 3.777, 0.89], [5.036, 6.294, 0.89], [5.036, 1.259, 0.89], [5.036, 3.777, 0.89], [7.553, 6.294, 0.89], [7.553, 1.259, 0.89], [7.553, 3.777, 0.89], [3.777, 3.777, 1.78], [3.777, 6.294, 1.78], [3.777, 1.259, 1.78], [6.294, 3.777, 1.78], [6.294, 6.294, 1.78], [6.294, 1.259, 1.78], [1.259, 3.777, 1.78], [1.259, 6.294, 1.78], [1.259, 1.259, 1.78], [3.777, 5.036, 2.67], [3.777, 7.553, 2.67], [3.777, 2.518, 2.67], [6.294, 5.036, 2.67], [6.294, 7.553, 2.67], [6.294, 2.518, 2.67], [1.259, 5.036, 2.67], [1.259, 7.553, 2.67], [1.259, 2.518, 2.67], [5.036, 2.518, 3.561], [5.036, 5.036, 3.561], [5.036, 0.0, 3.561], [7.553, 2.518, 3.561], [7.553, 5.036, 3.561], [7.553, 0.0, 3.561], [2.518, 2.518, 3.561], [2.518, 5.036, 3.561], [2.518, 0.0, 3.561], [2.524, 6.296, 4.452], [7.56, 1.26, 4.452], [7.56, 6.293, 4.446], [2.526, 3.774, 4.446], [5.027, 1.259, 4.448], [7.559, 3.775, 4.446], [5.031, 6.294, 4.446], [5.021, 3.776, 4.452], [2.53, 1.26, 4.447], [1.28, 6.299, 5.329], [6.275, 1.257, 5.324], [1.281, 3.773, 5.327], [6.277, 3.779, 5.316], [1.287, 1.258, 5.327], [6.277, 6.292, 5.324], [3.78, 6.295, 5.369], [3.778, 1.257, 5.371], [3.771, 3.778, 5.37], [6.276, -0.003, 6.204], [1.28, 2.516, 6.21], [6.282, 2.521, 6.2], [1.275, 5.037, 6.206], [6.274, 5.032, 6.202], [1.28, 7.554, 6.212], [3.784, 5.036, 6.281], [3.781, 7.554, 6.281], [3.785, 2.517, 6.275], [7.551, 0.002, 7.022], [7.554, 2.519, 7.025], [7.551, 5.028, 7.023], [5.044, 7.551, 7.171], [2.518, 2.516, 7.163], [5.048, 5.032, 7.17], [2.514, 5.04, 7.166], [5.049, 2.524, 7.169], [2.519, 7.548, 7.17], [-0.002, 6.292, 7.855], [7.555, 3.775, 7.863], [7.559, 1.258, 7.861], [2.486, 3.783, 8.07], [2.495, 1.252, 8.07], [5.07, 1.255, 8.074], [5.062, 6.29, 8.085], [5.067, 3.787, 8.079], [2.486, 6.292, 8.084], [1.155, 1.264, 8.858], [6.393, 6.29, 8.855], [1.15, 3.778, 8.864], [1.158, 6.294, 8.851], [6.405, 3.77, 8.859], [6.41, 1.264, 8.859], [3.777, 3.77, 9.01], [3.778, 1.262, 9.012], [3.771, 6.29, 9.04], [6.761, 5.046, 9.658], [0.775, 2.517, 9.645], [6.77, 2.518, 9.653], [0.793, 7.537, 9.656], [0.792, 5.055, 9.659], [6.759, 7.536, 9.656], [3.774, 2.517, 9.821], [3.774, 4.994, 9.913], [3.78, 0.037, 9.915], [1.972, 4.46, 11.322], [5.582, 4.462, 11.321], [1.974, 0.562, 11.322], [5.581, 0.557, 11.323], [3.774, 6.288, 11.404], [0.002, 6.287, 11.421], [7.552, 2.51, 11.556], [3.776, 2.509, 11.678], [0.0, 4.397, 13.328], [7.554, 0.623, 13.33], [1.889, 2.509, 13.396], [5.664, 2.51, 13.394], [1.885, 6.286, 13.402], [5.668, 6.285, 13.403], [3.776, 4.413, 13.42], [3.777, 0.606, 13.423], [7.552, 2.512, 15.355], [7.553, 6.286, 15.353], [3.777, 2.511, 15.378], [3.776, 6.286, 15.379], [5.674, 4.406, 15.363], [5.674, 0.612, 15.36], [1.88, 4.405, 15.363], [1.879, 0.612, 15.361], [5.668, 2.51, 17.331], [5.669, 6.285, 17.333], [1.886, 2.51, 17.325], [1.885, 6.285, 17.328], [7.55, 4.397, 17.328], [7.55, 0.622, 17.324], [3.78, 4.396, 17.332], [3.78, 0.622, 17.33], [5.663, 4.397, 19.303], [5.665, 0.62, 19.304], [1.89, 4.396, 19.279], [1.888, 0.62, 19.278], [3.786, 6.291, 19.299], [3.786, 2.5, 19.296], [7.545, 6.292, 19.299], [7.545, 2.5, 19.295]]}, "structure_relaxed_in_r2scan": {"lattice_angstrom": [[7.553, 0.0, 0.0], [0.0, 7.553, 0.0], [-1.887, 0.631, 33.884]], "species": ["Pd", "Pd", "Pd", "Pd", "Pd", "Pd", "Pd", "Pd", "V", "V", "V", "V", "Pd", "Pd", "Pd", "Pd", "C", "C", "C", "C", "C", "C", "C", "C", "C", "C", "C", "C", "C", "C", "C", "C", "C", "C", "C", "C", "C", "C", "C", "C", "C", "C", "C", "C", "C", "C", "C", "C", "C", "C", "C", "C", "C", "C", "C", "C", "C", "C", "C", "C", "C", "C", "C", "C", "C", "C", "C", "C", "C", "C", "C", "C", "C", "C", "C", "C", "C", "C", "C", "C", "C", "C", "C", "C", "C", "C", "C", "C", "C", "C", "C", "C", "C", "C", "C", "C", "C", "C", "C", "C", "C", "C", "C", "C", "C", "C", "C", "C", "C", "C", "C", "C", "C", "C", "C", "C", "C", "C", "C", "C", "C", "C", "C", "C", "C", "C", "C", "C", "C", "C", "C", "C", "C", "C", "C", "C", "C", "C", "C", "C", "C", "C", "C", "C", "C", "C", "C", "C", "C", "C", "C", "C", "C", "C", "C", "C", "C", "C", "C", "C", "C", "C", "C", "C", "C", "C", "C", "C", "C", "C", "C", "C", "C", "C", "C", "C", "C", "C", "C", "C", "C", "C", "C", "C", "C", "C", "C", "C", "C", "C", "C", "C", "C", "C", "C", "C", "C", "C", "C", "C", "C", "C", "C", "C", "C", "C", "C", "C", "C", "C", "C", "C", "C", "C", "Pd", "Pd", "Pd", "Pd", "V", "V", "V", "V", "Pd", "Pd", "Pd", "Pd", "Pd", "Pd", "Pd", "Pd", "Pd", "Pd", "Pd", "Pd", "V", "V", "V", "V", "Pd", "Pd", "Pd", "Pd", "Pd", "Pd", "Pd", "Pd", "Pd", "Pd", "Pd", "Pd", "V", "V", "V", "V"], "cartesian_positions_angstrom": [[3.775, 1.875, -12.544], [3.774, 5.671, -12.544], [1.877, 7.55, -12.543], [5.673, 7.549, -12.541], [1.877, 3.773, -12.562], [5.674, 3.774, -12.558], [-0.002, 1.884, -12.459], [-0.001, 5.663, -12.461], [3.773, 3.773, -10.818], [0.0, 3.774, -10.708], [7.551, 7.549, -10.591], [3.776, 7.551, -10.549], [1.971, 1.829, -10.413], [1.971, 5.717, -10.412], [5.58, 1.832, -10.414], [5.578, 5.713, -10.411], [3.775, 1.298, -9.03], [3.774, 6.254, -9.03], [3.773, 3.776, -8.946], [6.747, 6.304, -8.777], [6.745, 1.247, -8.778], [0.803, 6.308, -8.777], [0.802, 1.246, -8.776], [6.773, 3.777, -8.778], [0.777, 3.778, -8.776], [3.775, 7.553, -8.163], [3.774, 2.524, -8.123], [3.776, 5.029, -8.122], [6.402, 5.032, -7.974], [6.399, 2.52, -7.977], [1.154, 2.518, -7.978], [1.174, -0.0, -7.981], [1.155, 5.037, -7.976], [6.386, -0.001, -7.982], [2.493, 7.553, -7.195], [5.062, 0.001, -7.201], [5.063, 2.517, -7.189], [5.064, 5.034, -7.187], [2.488, 2.518, -7.185], [2.49, 5.037, -7.185], [0.0, 2.519, -6.983], [7.556, 0.001, -6.993], [0.004, 5.035, -6.978], [5.035, 6.294, -6.285], [2.518, 6.294, -6.28], [5.038, 3.775, -6.275], [5.036, 1.26, -6.284], [2.518, 3.778, -6.274], [2.518, 1.26, -6.28], [7.554, 3.776, -6.141], [7.556, 6.298, -6.148], [7.553, 1.259, -6.149], [3.778, 3.777, -5.372], [3.778, 6.298, -5.381], [3.778, 1.254, -5.381], [6.278, 6.301, -5.328], [1.276, 6.301, -5.324], [1.278, 3.778, -5.319], [1.274, 1.255, -5.326], [6.278, 3.776, -5.319], [6.278, 1.254, -5.327], [3.777, 5.04, -4.473], [3.777, 2.514, -4.474], [3.776, 7.553, -4.472], [6.277, 2.513, -4.443], [1.276, 2.516, -4.443], [1.276, 5.04, -4.442], [6.277, 5.04, -4.444], [1.276, 7.555, -4.439], [6.278, 7.554, -4.44], [0.0, 0.0, -3.561], [0.0, 2.518, -3.561], [0.0, 5.036, -3.561], [2.518, 0.0, -3.561], [2.518, 2.518, -3.561], [2.518, 5.036, -3.561], [5.036, 0.0, -3.561], [5.036, 2.518, -3.561], [5.036, 5.036, -3.561], [0.0, 1.259, -2.67], [0.0, 3.777, -2.67], [0.0, 6.294, -2.67], [2.518, 1.259, -2.67], [2.518, 3.777, -2.67], [2.518, 6.294, -2.67], [5.036, 1.259, -2.67], [5.036, 3.777, -2.67], [5.036, 6.294, -2.67], [1.259, 6.294, -1.78], [1.259, 1.259, -1.78], [1.259, 3.777, -1.78], [3.777, 6.294, -1.78], [3.777, 1.259, -1.78], [3.777, 3.777, -1.78], [6.294, 6.294, -1.78], [6.294, 1.259, -1.78], [6.294, 3.777, -1.78], [1.259, 7.553, -0.89], [1.259, 2.518, -0.89], [1.259, 5.036, -0.89], [3.777, 7.553, -0.89], [3.777, 2.518, -0.89], [3.777, 5.036, -0.89], [6.294, 7.553, -0.89], [6.294, 2.518, -0.89], [6.294, 5.036, -0.89], [2.518, 5.036, 0.0], [2.518, 0.0, 0.0], [2.518, 2.518, 0.0], [5.036, 5.036, 0.0], [5.036, 0.0, 0.0], [5.036, 2.518, 0.0], [7.553, 5.036, 0.0], [7.553, 0.0, 0.0], [7.553, 2.518, 0.0], [2.518, 6.294, 0.89], [2.518, 1.259, 0.89], [2.518, 3.777, 0.89], [5.036, 6.294, 0.89], [5.036, 1.259, 0.89], [5.036, 3.777, 0.89], [7.553, 6.294, 0.89], [7.553, 1.259, 0.89], [7.553, 3.777, 0.89], [3.777, 3.777, 1.78], [3.777, 6.294, 1.78], [3.777, 1.259, 1.78], [6.294, 3.777, 1.78], [6.294, 6.294, 1.78], [6.294, 1.259, 1.78], [1.259, 3.777, 1.78], [1.259, 6.294, 1.78], [1.259, 1.259, 1.78], [3.777, 5.036, 2.67], [3.777, 7.553, 2.67], [3.777, 2.518, 2.67], [6.294, 5.036, 2.67], [6.294, 7.553, 2.67], [6.294, 2.518, 2.67], [1.259, 5.036, 2.67], [1.259, 7.553, 2.67], [1.259, 2.518, 2.67], [5.036, 2.518, 3.561], [5.036, 5.036, 3.561], [5.036, 0.0, 3.561], [7.553, 2.518, 3.561], [7.553, 5.036, 3.561], [7.553, 0.0, 3.561], [2.518, 2.518, 3.561], [2.518, 5.036, 3.561], [2.518, 0.0, 3.561], [2.522, 6.294, 4.451], [7.551, 1.257, 4.446], [7.548, 6.295, 4.445], [2.522, 3.777, 4.454], [5.028, 1.258, 4.45], [7.551, 3.778, 4.447], [5.026, 6.295, 4.451], [5.03, 3.777, 4.452], [2.524, 1.258, 4.454], [1.271, 6.293, 5.324], [6.276, 1.256, 5.326], [1.272, 3.781, 5.33], [6.277, 3.779, 5.332], [1.274, 1.257, 5.327], [6.274, 6.294, 5.326], [3.774, 6.291, 5.365], [3.778, 1.259, 5.366], [3.778, 3.78, 5.367], [6.277, -0.004, 6.208], [1.275, 2.518, 6.204], [6.275, 2.515, 6.205], [1.274, 5.041, 6.211], [6.279, 5.041, 6.211], [1.276, 7.548, 6.207], [3.774, 5.038, 6.278], [3.774, 7.55, 6.272], [3.773, 2.519, 6.274], [7.553, -0.006, 7.03], [7.552, 2.519, 7.025], [7.553, 5.039, 7.034], [5.038, 7.553, 7.169], [2.508, 2.517, 7.169], [5.04, 5.039, 7.171], [2.51, 5.038, 7.174], [5.042, 2.516, 7.166], [2.512, 7.551, 7.17], [0.0, 6.294, 7.882], [7.554, 3.777, 7.866], [7.546, 1.257, 7.861], [2.488, 3.779, 8.076], [2.484, 1.254, 8.076], [5.054, 1.256, 8.077], [5.061, 6.297, 8.09], [5.059, 3.779, 8.074], [2.492, 6.296, 8.091], [1.145, 1.258, 8.86], [6.384, 6.295, 8.87], [1.152, 3.777, 8.864], [1.169, 6.294, 8.871], [6.399, 3.778, 8.86], [6.395, 1.259, 8.86], [3.774, 3.772, 9.013], [3.77, 1.265, 9.014], [3.777, 6.295, 9.054], [6.75, 5.048, 9.664], [0.782, 2.518, 9.664], [6.777, 2.518, 9.66], [0.804, 7.541, 9.665], [0.806, 5.047, 9.666], [6.749, 7.543, 9.663], [3.776, 2.519, 9.835], [3.776, 4.996, 9.919], [3.775, 0.04, 9.919], [1.972, 4.458, 11.301], [5.581, 4.46, 11.3], [1.972, 0.577, 11.301], [5.582, 0.575, 11.301], [3.776, 6.294, 11.437], [0.001, 6.293, 11.477], [7.554, 2.517, 11.595], [3.777, 2.515, 11.706], [0.0, 4.406, 13.347], [7.553, 0.627, 13.349], [1.878, 2.516, 13.447], [5.676, 2.517, 13.448], [1.879, 6.293, 13.429], [5.674, 6.292, 13.43], [3.776, 4.414, 13.431], [3.777, 0.618, 13.434], [7.555, 2.516, 15.404], [7.555, 6.291, 15.388], [3.775, 2.517, 15.418], [3.775, 6.292, 15.403], [5.671, 4.407, 15.422], [5.671, 0.625, 15.419], [1.882, 4.407, 15.425], [1.881, 0.625, 15.421], [5.668, 2.513, 17.389], [5.666, 6.295, 17.386], [1.885, 2.515, 17.39], [1.887, 6.293, 17.386], [7.55, 4.407, 17.384], [7.552, 0.625, 17.386], [3.78, 4.406, 17.382], [3.778, 0.627, 17.385], [5.663, 4.404, 19.368], [5.663, 0.628, 19.384], [1.89, 4.404, 19.355], [1.889, 0.628, 19.369], [3.783, 6.295, 19.351], [3.783, 2.513, 19.347], [7.546, 6.295, 19.352], [7.547, 2.513, 19.35]]}}, {"contact_face": "(001)", "contact_strains_percent": [3.7, 3.7], "area_angstrom2": 31.7, "formula": "C110Pd20V8", "electron_barrier_eV": 4.01, "hole_barrier_eV": 1.28, "interface_energy_J_per_m2": 4.02, "k_mesh": [6, 6, 1], "largest_force_eV_per_angstrom": 0.312, "relaxation_settled": true, "thickest_mixed_layer_angstrom": 0.0, "contact_atoms": 28, "contact_atoms_over_3.6_angstrom_from_the_semiconductors": 20, "structure_from_the_learned_potential": {"lattice_angstrom": [[2.518, 5.035, 0.0], [-5.035, 2.518, 0.0], [1.253, -1.266, 33.166]], "species": ["Pd", "Pd", "Pd", "Pd", "V", "V", "Pd", "Pd", "C", "C", "C", "C", "C", "C", "C", "C", "C", "C", "C", "C", "C", "C", "C", "C", "C", "C", "C", "C", "C", "C", "C", "C", "C", "C", "C", "C", "C", "C", "C", "C", "C", "C", "C", "C", "C", "C", "C", "C", "C", "C", "C", "C", "C", "C", "C", "C", "C", "C", "C", "C", "C", "C", "C", "C", "C", "C", "C", "C", "C", "C", "C", "C", "C", "C", "C", "C", "C", "C", "C", "C", "C", "C", "C", "C", "C", "C", "C", "C", "C", "C", "C", "C", "C", "C", "C", "C", "C", "C", "C", "C", "C", "C", "C", "C", "C", "C", "C", "C", "C", "C", "C", "C", "C", "C", "C", "C", "C", "C", "Pd", "Pd", "V", "V", "Pd", "Pd", "Pd", "Pd", "V", "V", "Pd", "Pd", "Pd", "Pd", "Pd", "Pd", "V", "V", "Pd", "Pd"], "cartesian_positions_angstrom": [[1.262, 3.782, -12.566], [-1.256, 5.04, -12.557], [0.006, 1.264, -12.249], [-2.514, 2.521, -12.234], [0.551, 5.658, -10.655], [-3.062, 4.42, -10.653], [-0.395, 3.382, -10.428], [-2.114, 6.695, -10.422], [1.261, 3.778, -9.005], [-0.833, 6.266, -8.806], [-1.697, 1.264, -8.814], [-1.666, 3.791, -8.804], [-3.32, 3.779, -8.806], [-3.714, 5.066, -8.069], [1.204, 5.012, -8.073], [-1.349, 2.511, -8.006], [-3.676, 2.517, -8.022], [-1.256, 5.033, -7.996], [-0.004, 2.509, -7.184], [-5.017, 2.534, -7.194], [-0.009, 4.949, -7.098], [-2.499, 5.1, -7.093], [-2.52, 2.506, -7.03], [-0.0, 1.255, -6.274], [-2.509, 6.326, -6.23], [-0.0, 3.746, -6.218], [-0.005, 6.259, -6.206], [-2.51, 3.789, -6.202], [1.266, 3.767, -5.341], [-3.776, 3.789, -5.353], [-1.257, 1.238, -5.346], [-1.254, 6.302, -5.323], [-1.26, 3.769, -5.323], [1.257, 2.51, -4.447], [1.259, 5.024, -4.447], [-1.259, 2.505, -4.448], [-3.777, 2.53, -4.45], [-1.258, 5.037, -4.441], [0.0, 5.036, -3.561], [-2.518, 2.518, -3.561], [-2.518, 5.036, -3.561], [0.0, 0.0, -3.561], [0.0, 2.518, -3.561], [0.0, 6.294, -2.67], [-2.518, 3.777, -2.67], [-2.518, 6.294, -2.67], [0.0, 1.259, -2.67], [0.0, 3.777, -2.67], [1.259, 3.777, -1.78], [-1.259, 1.259, -1.78], [-1.259, 3.777, -1.78], [-1.259, 6.294, -1.78], [-3.777, 3.777, -1.78], [1.259, 5.036, -0.89], [-1.259, 2.518, -0.89], [-1.259, 5.036, -0.89], [-3.777, 2.518, -0.89], [1.259, 2.518, -0.89], [-2.518, 5.036, 0.0], [0.0, 0.0, 0.0], [0.0, 2.518, 0.0], [0.0, 5.036, 0.0], [-2.518, 2.518, 0.0], [-2.518, 6.294, 0.89], [0.0, 1.259, 0.89], [0.0, 3.777, 0.89], [-2.518, 1.259, 0.89], [-2.518, 3.777, 0.89], [-1.259, 3.777, 1.78], [-1.259, 6.294, 1.78], [-3.777, 3.777, 1.78], [1.259, 3.777, 1.78], [-1.259, 1.259, 1.78], [-1.259, 5.036, 2.67], [-3.777, 2.518, 2.67], [1.259, 2.518, 2.67], [1.259, 5.036, 2.67], [-1.259, 2.518, 2.67], [0.0, 2.518, 3.561], [0.0, 5.036, 3.561], [-2.518, 2.518, 3.561], [-2.518, 5.036, 3.561], [0.0, 0.0, 3.561], [0.0, 6.293, 4.447], [-0.003, 1.262, 4.449], [-2.525, 3.771, 4.45], [-2.516, 6.298, 4.451], [-0.003, 3.776, 4.451], [-1.26, 1.26, 5.335], [-1.259, 6.3, 5.34], [-1.266, 3.791, 5.337], [-3.779, 3.779, 5.341], [1.258, 3.771, 5.334], [-1.263, 2.526, 6.216], [1.26, 5.03, 6.215], [-1.267, 5.053, 6.237], [-3.78, 2.522, 6.23], [-3.773, 5.028, 6.235], [-0.006, 2.51, 7.092], [0.003, 5.056, 7.084], [-2.525, 7.521, 7.12], [-2.518, 2.552, 7.12], [-2.521, 5.035, 7.165], [-0.008, 3.786, 7.913], [-2.503, 1.329, 7.974], [-0.012, 1.195, 7.975], [-2.514, 3.793, 8.082], [-2.53, 6.278, 8.081], [-1.259, 1.259, 8.872], [-1.166, 3.786, 8.896], [1.154, 3.77, 8.895], [-1.197, 6.328, 8.954], [-3.839, 3.748, 8.959], [-0.805, 5.04, 9.692], [0.803, 2.514, 9.694], [-0.852, 2.501, 9.692], [0.846, 5.056, 9.695], [-3.779, 2.518, 9.895], [-2.128, 2.913, 11.314], [2.118, 4.64, 11.317], [-0.552, 5.665, 11.544], [0.541, 1.883, 11.538], [-0.0, 3.776, 13.131], [-2.52, 5.034, 13.143], [-1.262, 1.259, 13.447], [-3.78, 2.518, 13.458], [1.817, 4.294, 15.174], [-1.828, 3.257, 15.176], [-0.704, 5.511, 15.164], [0.702, 2.038, 15.165], [-2.519, 5.034, 17.151], [-1.26, 1.258, 16.91], [-3.779, 2.516, 16.908], [-0.001, 3.775, 17.151], [-0.569, 5.774, 18.88], [0.56, 1.775, 18.881], [1.962, 4.556, 18.896], [-1.964, 2.992, 18.896]]}, "structure_relaxed_in_r2scan": {"lattice_angstrom": [[2.518, 5.035, 0.0], [-5.035, 2.518, 0.0], [1.254, -1.266, 33.076]], "species": ["Pd", "Pd", "Pd", "Pd", "V", "V", "Pd", "Pd", "C", "C", "C", "C", "C", "C", "C", "C", "C", "C", "C", "C", "C", "C", "C", "C", "C", "C", "C", "C", "C", "C", "C", "C", "C", "C", "C", "C", "C", "C", "C", "C", "C", "C", "C", "C", "C", "C", "C", "C", "C", "C", "C", "C", "C", "C", "C", "C", "C", "C", "C", "C", "C", "C", "C", "C", "C", "C", "C", "C", "C", "C", "C", "C", "C", "C", "C", "C", "C", "C", "C", "C", "C", "C", "C", "C", "C", "C", "C", "C", "C", "C", "C", "C", "C", "C", "C", "C", "C", "C", "C", "C", "C", "C", "C", "C", "C", "C", "C", "C", "C", "C", "C", "C", "C", "C", "C", "C", "C", "C", "Pd", "Pd", "V", "V", "Pd", "Pd", "Pd", "Pd", "V", "V", "Pd", "Pd", "Pd", "Pd", "Pd", "Pd", "V", "V", "Pd", "Pd"], "cartesian_positions_angstrom": [[1.259, 3.782, -12.598], [-1.259, 5.041, -12.641], [0.0, 1.264, -12.21], [-2.517, 2.523, -12.205], [0.543, 5.697, -10.687], [-3.061, 4.384, -10.687], [-0.352, 3.462, -10.413], [-2.167, 6.618, -10.412], [1.256, 3.779, -8.978], [-0.884, 6.282, -8.815], [-1.69, 1.262, -8.834], [-1.632, 3.8, -8.811], [-3.343, 3.776, -8.836], [-3.725, 5.057, -8.072], [1.206, 5.015, -8.069], [-1.354, 2.519, -8.013], [-3.68, 2.523, -8.013], [-1.254, 5.042, -7.988], [-0.011, 2.507, -7.193], [-5.025, 2.539, -7.193], [-0.009, 4.976, -7.098], [-2.503, 5.097, -7.101], [-2.517, 2.519, -7.028], [-0.002, 1.262, -6.277], [-2.514, 6.325, -6.24], [0.003, 3.75, -6.239], [-0.007, 6.278, -6.207], [-2.515, 3.796, -6.204], [1.262, 3.779, -5.348], [-3.781, 3.786, -5.347], [-1.261, 1.252, -5.35], [-1.262, 6.303, -5.326], [-1.254, 3.768, -5.335], [1.258, 2.52, -4.452], [1.262, 5.036, -4.453], [-1.256, 2.514, -4.447], [-3.779, 2.527, -4.444], [-1.26, 5.032, -4.448], [0.0, 5.036, -3.561], [-2.518, 2.518, -3.561], [-2.518, 5.036, -3.561], [0.0, 0.0, -3.561], [0.0, 2.518, -3.561], [0.0, 6.294, -2.67], [-2.518, 3.777, -2.67], [-2.518, 6.294, -2.67], [0.0, 1.259, -2.67], [0.0, 3.777, -2.67], [1.259, 3.777, -1.78], [-1.259, 1.259, -1.78], [-1.259, 3.777, -1.78], [-1.259, 6.294, -1.78], [-3.777, 3.777, -1.78], [1.259, 5.036, -0.89], [-1.259, 2.518, -0.89], [-1.259, 5.036, -0.89], [-3.777, 2.518, -0.89], [1.259, 2.518, -0.89], [-2.518, 5.036, 0.0], [0.0, 0.0, 0.0], [0.0, 2.518, 0.0], [0.0, 5.036, 0.0], [-2.518, 2.518, 0.0], [-2.518, 6.294, 0.89], [0.0, 1.259, 0.89], [0.0, 3.777, 0.89], [-2.518, 1.259, 0.89], [-2.518, 3.777, 0.89], [-1.259, 3.777, 1.78], [-1.259, 6.294, 1.78], [-3.777, 3.777, 1.78], [1.259, 3.777, 1.78], [-1.259, 1.259, 1.78], [-1.259, 5.036, 2.67], [-3.777, 2.518, 2.67], [1.259, 2.518, 2.67], [1.259, 5.036, 2.67], [-1.259, 2.518, 2.67], [0.0, 2.518, 3.561], [0.0, 5.036, 3.561], [-2.518, 2.518, 3.561], [-2.518, 5.036, 3.561], [0.0, 0.0, 3.561], [-0.002, 6.292, 4.448], [0.001, 1.261, 4.451], [-2.515, 3.777, 4.452], [-2.52, 6.295, 4.452], [-0.0, 3.776, 4.452], [-1.261, 1.258, 5.333], [-1.262, 6.3, 5.34], [-1.26, 3.782, 5.342], [-3.773, 3.772, 5.34], [1.26, 3.772, 5.342], [-1.257, 2.52, 6.221], [1.255, 5.033, 6.222], [-1.268, 5.048, 6.234], [-3.778, 2.518, 6.236], [-3.767, 5.024, 6.234], [0.003, 2.501, 7.095], [-0.005, 5.054, 7.097], [-2.52, 7.526, 7.127], [-2.517, 2.544, 7.127], [-2.518, 5.033, 7.172], [0.0, 3.777, 7.919], [-2.506, 1.318, 7.989], [-0.017, 1.201, 7.989], [-2.508, 3.789, 8.084], [-2.527, 6.278, 8.078], [-1.262, 1.259, 8.879], [-1.165, 3.78, 8.901], [1.168, 3.774, 8.899], [-1.209, 6.314, 8.955], [-3.832, 3.757, 8.956], [-0.826, 5.035, 9.718], [0.824, 2.52, 9.717], [-0.886, 2.502, 9.695], [0.881, 5.05, 9.695], [-3.778, 2.517, 9.859], [-2.17, 2.834, 11.295], [2.164, 4.717, 11.295], [-0.548, 5.634, 11.574], [0.541, 1.916, 11.57], [-0.004, 3.775, 13.09], [-2.522, 5.034, 13.094], [-1.262, 1.258, 13.524], [-3.781, 2.517, 13.482], [1.866, 4.342, 15.152], [-1.876, 3.208, 15.152], [-0.756, 5.445, 15.139], [0.748, 2.106, 15.139], [-2.522, 5.034, 17.151], [-1.263, 1.258, 16.804], [-3.781, 2.516, 16.81], [-0.004, 3.775, 17.157], [-0.617, 5.726, 18.808], [0.607, 1.824, 18.808], [2.007, 4.623, 18.821], [-2.015, 2.927, 18.821]]}}], "notes_on_the_results": {"notes": ["the search could add or remove atoms at the chemical potentials given, as if from a reservoir, and the interface energy includes what that gained; had the two crystals been their only source, with pure elements left over, the same cells would give 4.26 J/m², or less if those elements reacted in turn"]}, "run_times": ["structure search with the learned potential PET-MAD, 3 runs (138 to 254 atoms): 1,161 to 2,064 s each on 16 vCPUs (AMD EPYC).", "r²SCAN relaxation in our DFT code, 2 runs (138 to 254 atoms): 165 to 564 s each on 16 vCPUs (AMD EPYC).", "r²SCAN single point in our DFT code (254 atoms): 1,439 s on 16 vCPUs (AMD EPYC).", "r²SCAN single point in our DFT code (138 atoms): 192 s on 16 vCPUs (Intel Xeon)."]}